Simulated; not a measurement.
{"formula": "UOs3B2", "space_group": "P6/mmm", "property": "optical response and colour of a metal", "method": {"name": "r²SCAN", "program": "dft", "known_error": "In our tests on 21 metals, its reflectance near 633 nm missed the measured one by 4 percentage points in the median, but by 19 to 28 in copper, TiN and AuAl₂, and in an earlier test by 38 in VN."}, "notes": ["The spectrum is that of independent particles, without local fields or spin–orbit coupling. The free electrons' damping isn't calculated, but taken as 0.1 eV. The transitions between bands are smeared by 0.1 eV, and their lifetimes, which would smooth peaks and dips, are left out.", "A reflectance is a flat surface's at normal incidence, and the colour is that of its mirror reflection in daylight. They and ε are means over polarisations. The film is free-standing and has that mean ε, and the sunlight is AM1.5G. The sphere is far smaller than the wavelength, and a value for a range is a mean over photon energy.", "These are the figures of the magnetic order that is given, and can change much with that order. The plasma energy and colour can be far off if the moments are false. Correlation, which makes the electrons of a narrow f band heavier, is left out, so the real plasma energies are probably lower. r²SCAN misplaces the f levels of uranium, so the transitions from or to them are unreliable.", "The lowest plasmon is taken as the first energy at which ε₁ rises through zero with an ε₂ under 2, or under 5 if that zero is sharp. The strongest peak of energy loss can lie far higher. Over 8 eV ε₁ often grazes zero, so the plasmon can be many eV wide, and another zero could have counted. Its energy hasn't been tested against measurement.", "The remaining notes are on the crystal's structure and ground state.", "A partly filled 5f shell has several states in r²SCAN, and a calculation can end in one that is up to 0.1 eV per atom above the lowest, with another gap and another ranking of the magnetic orders. In our tests, r²SCAN's volumes for metals with moments on uranium ran from 4% too small to 7% too large.", "DFT can miss strong correlation in the 5f bands of uranium, so the real states at the Fermi level may be quite different.", "r²SCAN can give a metal moments that are too large, or that the real one lacks, and can choose the wrong order."], "caution": "The crystal's structure or ground state is in some doubt; see the notes after the results.", "values": {"unscreened_plasma_energy_of_free_electrons_eV": 3.07, "least_unscreened_plasma_energy_over_polarisations_eV": 2.88, "polarisation_of_plasmon_and_onset": "along c", "lowest_plasmon_eV": 18.16, "interband_onset_eV": null, "reflectance_percent": {"450 nm": 50, "550 nm": 54, "633 nm": 55, "650 nm": 55}, "permittivity_at_633_nm": {"ε1": 7.5, "ε2": 27}, "interband_ε2": {"0.5 eV": 31, "0.75 eV": 41, "1 eV": 44, "1.25 eV": 40, "1.5 eV": 35, "2 eV": 27, "3 eV": 19, "5 eV": 12}, "colour_CIELAB": {"L*": 78, "a*": -1, "b*": 4, "C*": 4}, "sunlight_absorbed_by_an_opaque_piece_percent": 43, "daylight_through_a_10_nm_film_percent": 18, "width_of_hyperbolic_range_eV": 0.0, "absorption_of_a_small_sphere_in_water_um2_per_um3": {"400 to 700 nm": 11, "700 to 1350 nm": 3.5}, "mean_interband_ε2_from_800_to_2500_nm": 39}, "structure": {"cell": {"a": 5.529, "c": 2.984}, "sites": [["U", "1a", 0, 0, 0], ["Os", "3g", 0.5, 0, 0.5], ["B", "2c", "1/3", "2/3", 0]], "relaxed_in": "r²SCAN", "starting_structure": "a measured one from the Crystallography Open Database"}, "ground_state": {"method": "r²SCAN", "program": "dft", "energy_above_hull_meV_per_atom": 0, "magnetic_order": "antiferromagnetic"}, "notes_on_the_results": {"notes": ["The free electrons' plasma energy is 3.07 eV (2.9 across c and 3.4 along c). The plasmon is given for light polarised along c, where the crystal conducts best. That polarisation's ε₁ first rises through zero at 0.47 eV, but with an ε₂ of 22 that is too damped to count as a plasmon. The lowest zero that is sharp, or has little loss, is the plasmon at 18.16 eV.", "Up to 8 eV, the mean ε₂ of the transitions between bands has a local peak of 45 at 0.9 eV. For light polarised along c, the ε₂ of the transitions between bands is already over 1 at 0.3 eV, the lowest energy that is looked at, so no onset is given. A clear window, in which it stays under 1 just above the plasmon, is looked for only where the plasmon lies under 5 eV.", "At 633 nm, depending on the polarisation, it reflects 53% across c and 58% along c, a contrast of 4 points by the unrounded values.", "The absorption of a small sphere of it in water has no strong, clear peak between 0.5 and 5 eV, but rises to 45 μm² per μm³ by 5 eV. The sphere's plasmon needs ε₁ near −3.5 and a small ε₂.", "From 6.44 eV to 8 eV, the highest that is looked at, ε₁ is negative for one polarisation and positive for another, and that is the widest of several such stretches. But to count as hyperbolic it has to be larger in size than ε₂ in both, and no such range is 0.05 eV wide. Within that stretch it comes nearest at 7.60 eV, where ε is 1.9 + 7.5i across c and −2.4 + 6.5i along c.", "The remaining notes are on the crystal's structure and ground state.", "The ground state's moments on uranium are the spins alone, without the orbital moments that spin–orbit coupling brings. The real moments on uranium, and their order, may be quite different, and in many such metals they vanish."]}, "run_times": {"this_property": ["r²SCAN single point with independent-particle optics (12 atoms, 850 k-points, 104 empty bands, spin-polarised): 31 min on 16 vCPUs (AMD EPYC)."]}}